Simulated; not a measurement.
{"formula": "Ba4AgSe3", "space_group": "Pmmm", "property": "magnetic ground state among collinear orders", "method": {"name": "r²SCAN+rVV10", "program": "dft", "known_error": "On metals with no moment on V to Ni or in an f shell in our tests, it told rightly whether a magnet has a net moment or is an antiferromagnet in 4 of 7, gave moments to 7 of 18 that have no magnetic order, and made weak magnets' moments several times too large. Its competing phases and elements may have used any of our builds. Put on one zero, their energies agreed within 0.13 meV per atom in nine of ten, but about one magnetic run in fifty ended in another state."}, "notes": ["The moments are spins alone, and a site's is that within a sphere whose radius is about 0.4 of its atom's shortest bond.", "The polarisation is averaged over about 0.1 eV."], "caution": "Some of these results are doubtful; see the notes after them.", "values": {"magnetic_order": "ferromagnetic", "kind_of_order_is_decided_in_this_method": false, "net_moment_μB_per_formula_unit": 0.32, "magnetisation_T": 0.013, "site_moments_μB": {"Ag": 0.04}, "spin_polarisation_at_fermi_level_percent": 9, "list_of_orders": [{"order": "parallel spins", "energy_meV_per_magnetic_atom": 0}, {"order": "no moments", "energy_meV_per_magnetic_atom": 8.2}]}, "structure": {"cell": {"a": 4.653, "b": 6.612, "c": 9.547}, "sites": [["Ag", "1a", 0, 0, 0], ["Ba", "1e", 0, 0.5, 0], ["Ba", "1g", 0, 0.5, 0.5], ["Ba", "2s", 0.5, 0, 0.261], ["Se", "1c", 0, 0, 0.5], ["Se", "2t", 0.5, 0.5, 0.2519]], "relaxed_in": "r²SCAN+rVV10", "starting_structure": "a calculated one from the Open Quantum Materials Database"}, "ground_state": {"method": "r²SCAN+rVV10", "program": "dft", "energy_above_hull_meV_per_atom": 100}, "notes_on_the_results": {"notes": ["By their coarse meshes of k-points, the list's energies can be several meV off.", "The crystal's relaxation began in space group P2/m with 8 atoms in the primitive cell, and ended within 0.03 Å of the higher symmetry of space group Pmmm.", "The magnetic order is undecided, since no order with opposed spins was tried. The values are for parallel spins. DFT often gives a metal weak moments that the real one lacks, so this one's may not be real.", "This is the lowest state found from two collinear starts. The list's distances and energies, per Ag, are from rougher runs with fewer k-points, on the structure relaxed from parallel spins. With the two compared states relaxed and with the full k-points, the best other state lies 4.4 meV per Ag higher. Most of the moment lies outside the spheres of the atoms that count as magnetic, so these energies aren't couplings between those atoms' spins.", "It isn't a half-metal: the minority spin has a gap of 1.84 eV, but the Fermi level lies 0.28 eV above it."]}}